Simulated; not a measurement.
{"title": "A matched pair for the selective deposition of Ru: Ru(EtCp)(dmpd), with no inhibitor, on Ru(0001) and on SiOCH", "precursor": "Ru(EtCp)(dmpd) [(2,4-dimethylpentadienyl)(ethylcyclopentadienyl)ruthenium]", "co-reactant": "H₂ [hydrogen]", "series": ["Selective deposition: each precursor, with no inhibitor, on two surfaces. The first is bare Ru(0001), and the second is methylated amorphous SiO₂ (a model of SiOCH), with 2.8 Si–CH₃ and 1.4 OH per nm²", "Selective deposition: Ru(EtCp)(dmpd) [(2,4-dimethylpentadienyl)(ethylcyclopentadienyl)ruthenium], with no inhibitor, on two surfaces. The first is bare Ru(0001), and the second is each member in turn"], "method": "Plane-wave PAW DFT, on periodic slabs. Learned potentials quenched any glass and proposed the poses and paths, and r²SCAN+rVV10 refined the lowest, so it gives the structures, bond lengths and charges. The other functionals' energies are single points on those structures, with hybrids only where the slab has a gap. A lower pose or path may exist, and only a few sorts of first reaction were searched.", "known_errors": "Such calculations failed our test of whether they predict a measured selectivity. A kinetic rule, which we fixed beforehand, turned their energies into a call of growth on one surface, on the other, or with no selectivity. It was right for 22 of 50 published cases (44%), where always saying “no selectivity” is right for 25. Of the 25 selective cases it got 6 and had 3 backwards, and it called 9 of the other 25 selective. Where all the functionals agreed it was right for 19 of 38. On 24 further cases it got 11, as does that same guess. This tests the slabs, the energies and that rule together, and says nothing of any one energy's accuracy. The simpler comparisons of rates that are given here weren't tested themselves, and neither they nor the methods' agreement should be read as a forecast of whether or where a film grows. Each surface is one small, ideal patch, which is taken to stay as it is. A rate is that of the most reactive site that was found, however scarce, so a face with few such sites can seem as reactive as one with many. Steps, grain boundaries, dirt, later reactions, the precursor's decomposition in the gas and the growth of nuclei are left out, so a ratio of first steps' rates isn't a film's selectivity. This method's transition states missed our check against measurements: r²SCAN+rVV10 put 18 of 19, mostly of small molecules on silicon and metals, lower against the gas than experiments do, and was off by 0.38 eV on average (76% of their mean size, or 3.7 decades in a rate at 250 °C), and rev-vdW-DF2 by 0.30 eV (59%). A second check judged r²SCAN+rVV10's mean errors by pass marks that we fixed beforehand. Its measurements are mostly of small molecules, and its desorptions mostly of weakly bound ones, near 200 K. The 55 free-energy barriers to desorption from metals were 22% off, mostly too high, which passes, but is no better than guessing one value for all (rev-vdW-DF2 was 30% off, mostly too low, and misses). Without Au and Ag r²SCAN+rVV10's error is 32%, which would miss. The 31 on bare oxides and graphite were 18% off, which passes (rev-vdW-DF2 was 29% off, and misses). The 20 prefactors of desorption were 1.5 decades off, mostly too high, which only just passes, but is no better than guessing one value for all. The 16 free-energy barriers to a first reaction on metals were 26% off, mostly too low, which misses (rev-vdW-DF2 was 26% off, mostly too low, and misses). The 14 free-energy barriers to a layer's decomposition on metals were 51% off, mostly too high, which misses, and is no better than guessing one value for all (rev-vdW-DF2 was 50% off, and misses). The worst was four times too high, in a perfect layer that left its fragments no free site, and 3 more layers gave no value. The 10 chances that a precursor reacts at a collision were 4.2 decades off, too high in 8, which misses, and is no better than guessing one value for all (rev-vdW-DF2 was 4.0 decades off, too high in 8, and misses). About half of those references are our estimates from the dose that saturates a face, whereas the calculation is for its best site. The 12 chances that H₂ or CH₄ reacts at a collision with a metal were 1.6 decades off, too high in 12, which passes (rev-vdW-DF2 was 1.0 decades off, too high in 10, and passes). The 43 full layers' densities were 27% off, which misses. On metals the outcome was right for 42 of 43 molecules that react on heating, and 18 of 27 that leave whole, which misses. Another 5 of its slowest cases hadn't ended. No rate was checked for a precursor of Mo, Ru or Hf, on a native oxide, or for any precursor on a layer. The SiOCH slab may not be in its lowest form. ", "definitions": "Energies are electronic ones, in eV, with no zero-point term. A binding energy, a top and a reaction energy count from the surface and the molecule apart, and are negative where they lie lower. A reaction's top is its highest saddle, or what stands in for one, and its products may lie higher still. Its barrier is that top above the whole molecule's bound state, as it's given. No barrier was searched between that state and the gas or a path's start, so the desorption barrier is taken as the binding's size. A reaction's values are those of the site where its path was followed, and its product may lie lower at another. A table of the fastest reaction's rates takes each method's own fastest at each temperature. A star marks what is bound to the surface, and ·H a molecule or ligand that has taken up a hydrogen.", "rates": {"about": "Rates are by transition-state theory, from each named method's energies on r²SCAN+rVV10's structures, with a value for each temperature. The spread is the range of the methods' logarithms. rev-vdW-DF2 and optB88-vdW are close kin, so their agreement shows little. Gases are ideal, with their translation, rigid rotation, symmetry number and spin. Calculated vibrations are r²SCAN+rVV10's harmonic ones, of the whole molecule and of the surface's light atoms that it engages. A small imaginary one counts as real, and any under 50 cm⁻¹ is raised to that. Estimated vibrations come from a rule of ours, which turns a gas's rigid motions into soft vibrations and is fitted to calculated ones, so their prefactors are only typical ones. On 919 calculated states, most of them outside that fit, it misses the free energy's thermal part by 12% on average (about 13-fold in a rate at 280 °C), and by far more with bulky ligands, so it's shifted to match a like calculated state where there is one. Where H₂ meets a precursor's fragment, the estimate for a top or an added product is instead the median of the like calculated ones, which misses those by 7% on average. Every site is taken to cover 0.2 nm², to match the calculated one, to ignore its neighbours and to trap each molecule that strikes it while it's empty. Desorption follows from that by detailed balance. “At once” marks a constant over kT/h, about 10¹³ s⁻¹, where this theory fails and no spread is given. A reaction's rate is how fast an unreacted site is converted for good, if that were its only reaction. A product can fall back until its by-product leaves, or until a further step uses it up, which is assumed to take a second. Only the time that a site spends unreacted is counted, so a rate can exceed that step's. An H atom that splits off an arriving molecule on a metal is assumed not to return. The rate includes the wait for a molecule, so it can't exceed the collisions, and methods that all reach that limit may still differ on the barrier. Tunnelling, other conformers and a weakly bound molecule's free gliding are left out, so the spread isn't the whole error. These are single steps on an ideal face, and not rates of growth.", "celsius": [150, 250, 350], "pressures_Pa": {"precursor": 10, "co-reactant": 100}}, "surfaces": {"Ru(0001)": {"is": "bare Ru(0001)", "work_function_eV": {"r²SCAN+rVV10": 5.15}}, "SiOCH": {"is": "methylated amorphous SiO₂ (a model of SiOCH), with 2.8 Si–CH₃ and 1.4 OH per nm²", "note": "This is one patch of 1.5 nm² of one glass, whose sites differ from each other and from other patches'. It has strained small rings, and hollows about 5 Å deep. Its methyls are all on top, where a real low-k film also has them inside, and often pores.", "slab's_band_edges_from_the_vacuum_eV": {"r²SCAN+rVV10": {"highest_filled": -7.73, "lowest_empty": -1.43}, "HSE06-D3(BJ)": {"highest_filled": -8.57, "lowest_empty": -1.24}}}}, "precursor_on_the_clean_surfaces": {"Ru(0001)": {"cell": "1.01 nm², 64 atoms before the gas, 3×3 k-points and 510 eV", "doubts": ["Some of these results are doubtful; see the notes after them."], "whole_molecule": {"shortest_distances_Å": {"its Ru to the face's Ru": 2.6, "its C to the face's Ru": 2.1}, "its_most_stretched_bond": "Ru–C, by 100%", "bader_charge_of_the_bound_molecule_e": -0.73, "binding_energy_eV": {"r²SCAN+rVV10": -3.23, "rev-vdW-DF2": -2.71, "optB88-vdW": -2.52, "spread": "0.71 eV (22%)"}, "vibrations": "calculated", "desorption": {"log10_prefactor_per_second_at_250_C": 19.5, "log10_rate_constant_per_second": {"r²SCAN+rVV10": [-21.1, -13.4, -8.1], "rev-vdW-DF2": [-14.9, -8.3, -3.9], "optB88-vdW": [-12.7, -6.5, -2.3], "spread": [8.4, 6.9, 5.8]}}}, "fastest_reaction_by_r²SCAN+rVV10_at_250_C": {"equation": "Ru(EtCp)(dmpd) → C₁₄H₁₉Ru* + H*, by C–H scission", "doubts": ["Its top is the highest structure on the lowest way through all that DFT's search calculated, and may be no true saddle.", "Some of these results are doubtful; see the notes after them."], "sort": "scission of one of its C–H bonds", "lengths_at_its_top_Å": {"C–H, parting": 1.54}, "bader_charge_of_the_gas's_atoms_at_its_end_e": -1.09, "barrier_eV": {"r²SCAN+rVV10": 0.22, "rev-vdW-DF2": 0.22, "optB88-vdW": 0.28, "spread": "0.06 eV (27%)"}, "top_eV": {"r²SCAN+rVV10": -3.01, "rev-vdW-DF2": -2.49, "optB88-vdW": -2.24, "spread": "0.77 eV (26%)"}, "reaction_energy_eV": {"r²SCAN+rVV10": -3.53, "rev-vdW-DF2": -2.98, "optB88-vdW": -2.74, "spread": "0.79 eV (22%)"}, "vibrations": "calculated", "log10_prefactor_per_second_at_250_C": 13.0, "notes_on_the_results": {"doubts": ["An approximate top stands in for its transition state, so its rate is rough."]}}, "log10_rate_of_the_fastest_reaction_per_site_per_second": {"r²SCAN+rVV10": [4.2, 4.1, 4.1], "rev-vdW-DF2": [4.2, 4.1, 4.1], "optB88-vdW": [4.2, 4.1, 4.1], "spread": [0.0, 0.0, 0.0]}, "notes_on_the_results": {"doubts": ["The bound molecule comes within 2.5 Å of its periodic image, so its energy includes that contact.", "The bound molecule has a bond far longer than in the gas (Ru–C, by 100%), so it's only loosely called whole. Its binding, and the barriers that count from it, are those of a molecule that has already opened or partly come apart."]}}}, "co_reactant_on_the_clean_surface": {"Ru(0001)": {"cell": "1.01 nm², 64 atoms before the gas, 3×3 k-points and 510 eV", "doubts": ["Some of these results are doubtful; see the notes after them."], "whole_molecule": {"shortest_distances_Å": {"its H to the face's Ru": 1.7}, "its_most_stretched_bond": "H–H, by 28%", "bader_charge_of_the_bound_molecule_e": -0.07, "binding_energy_eV": {"r²SCAN+rVV10": -0.68, "rev-vdW-DF2": -0.51, "optB88-vdW": -0.43, "spread": "0.25 eV (37%)"}, "vibrations": "calculated", "desorption": {"log10_prefactor_per_second_at_250_C": 14.7, "log10_rate_constant_per_second": {"r²SCAN+rVV10": [7.1, 8.5, 9.5], "rev-vdW-DF2": [9.1, 10.2, 10.9], "optB88-vdW": [10.1, 11.0, 11.6], "spread": [3.0, 2.5, 2.1]}}}, "fastest_reaction_by_r²SCAN+rVV10_at_250_C": {"equation": "H₂ → H* + H*", "doubts": ["Some of these results are doubtful; see the notes after them."], "sort": "scission of its H–H bond", "lengths_at_its_top_Å": {"H–H, parting": 1.17}, "bader_charge_of_the_gas's_atoms_at_its_end_e": -0.56, "barrier_eV": {"r²SCAN+rVV10": 0.02, "rev-vdW-DF2": 0.03, "optB88-vdW": 0.04, "spread": "0.02 eV"}, "top_eV": {"r²SCAN+rVV10": -0.66, "rev-vdW-DF2": -0.48, "optB88-vdW": -0.38, "spread": "0.28 eV (42%)"}, "reaction_energy_eV": {"r²SCAN+rVV10": -1.38, "rev-vdW-DF2": -1.17, "optB88-vdW": -1.04, "spread": "0.34 eV (25%)"}, "vibrations": "calculated", "notes_on_the_results": {"doubts": ["By r²SCAN+rVV10 at 250 °C its H could return within a second, so its rate holds only if that H is carried off."]}}, "log10_rate_of_the_fastest_reaction_per_site_per_second": {"r²SCAN+rVV10": [6.3, 6.2, 6.2], "rev-vdW-DF2": [6.3, 6.2, 6.2], "optB88-vdW": [6.3, 6.2, 6.2], "spread": [0.0, 0.0, 0.0]}, "notes_on_the_results": {"doubts": ["The bound molecule has a bond far longer than in the gas (H–H, by 28%), so it's only loosely called whole."]}}}, "co_reactant_on_what_the_precursor_leaves_at_250_C": {"SiOCH": {"the_fragment": "It's the product of O–H* + Ru(EtCp)(dmpd) → O–Ru(EtCp)* + Hdmpd. The fragment is taken as given. By r²SCAN+rVV10 at 250 °C and 10 Pa it forms at 10^-6.9 s⁻¹ for each site. That first reaction has doubts of its own. An atom that is called the face's may be the fragment's.", "cell": "1.45 nm², 125 atoms before the gas, 1×1 k-points and 540 eV", "doubts": ["Some of these results are doubtful; see the notes after them."], "whole_molecule": {"shortest_distances_Å": {"its H to the face's Ru": 1.72}, "its_most_stretched_bond": "H–H, by 16%", "bader_charge_of_the_bound_molecule_e": -0.03, "binding_energy_eV": {"r²SCAN+rVV10": -0.52, "rev-vdW-DF2": -0.42, "optB88-vdW": -0.38, "HSE06-D3(BJ)": -0.53, "ωB97M-V": -0.47, "spread": "0.15 eV (29%)"}, "vibrations": "calculated", "desorption": {"log10_prefactor_per_second_at_250_C": 15.3, "log10_rate_constant_per_second": {"r²SCAN+rVV10": [10.3, 11.3, 11.9], "rev-vdW-DF2": [11.5, 12.2, 12.7], "optB88-vdW": [12.0, 12.6, 13.1], "HSE06-D3(BJ)": [10.1, 11.1, 11.8], "ωB97M-V": [10.9, 11.7, 12.3], "spread": [1.9, 1.5, 1.3]}}}, "fastest_reaction_by_r²SCAN+rVV10_at_250_C": {"equation": "Ru(EtCp)* + H₂ → RuH* + EtCpH", "doubts": ["Some of these results are doubtful; see the notes after them."], "sort": "transfer of its hydrogen to the fragment's EtCp", "lengths_at_its_top_Å": {"H–H, parting": 1.78, "H–C, forming": 1.36, "Ru–H, forming": 1.59}, "reaction_energy_with_the_by_product_in_the_gas_eV": {"r²SCAN+rVV10": 3.7, "rev-vdW-DF2": 3.86, "optB88-vdW": 3.94, "HSE06-D3(BJ)": 3.78, "ωB97M-V": 3.56, "spread": "0.38 eV (10%)"}, "the_same_with_the_product_settled_to_a_lower_form_which_the_rates_do_not_use_eV": {"r²SCAN+rVV10": 2.91, "rev-vdW-DF2": 3.27, "optB88-vdW": 3.31, "HSE06-D3(BJ)": 2.78, "ωB97M-V": 2.87, "spread": "0.53 eV (18%)"}, "desorption_barrier_of_the_by_product_eV": {"r²SCAN+rVV10": 3.79, "rev-vdW-DF2": 3.89, "optB88-vdW": 3.96, "HSE06-D3(BJ)": 3.79, "ωB97M-V": 3.38, "spread": "0.58 eV (15%)"}, "vibrations": "calculated and estimated", "log10_prefactor_per_second_at_250_C": 12.9, "notes_on_the_results": {"doubts": ["A constrained structure stands in for its transition state, so its rate is rough. By r²SCAN+rVV10 at 250 °C its product mostly falls back, so its rate rests on the assumed further step, and would be higher if that is quicker."]}}, "log10_rate_of_the_fastest_reaction_per_site_per_second": {"r²SCAN+rVV10": [-10.6, -10.5, -10.4], "rev-vdW-DF2": [-11.3, -11.0, -10.9], "optB88-vdW": [-11.4, -11.2, -11.0], "HSE06-D3(BJ)": [-11.6, -11.3, -11.0], "ωB97M-V": [-13.0, -12.3, -11.9], "spread": [2.4, 1.8, 1.5]}, "other_reactions": [{"equation": "Ru(EtCp)* + H₂ → RuH(EtCp)* + H*, with that H on an atom that held the fragment", "doubts": ["Some of these results are doubtful; see the notes after them."], "r²SCAN+rVV10": {"reaction_energy_eV": 0.22}, "notes_on_the_results": {"doubts": ["At 250 °C its product mostly falls back.", "Its reaction energy is that of a lower form of the product, to which no way was calculated."]}}], "notes_on_the_results": {"doubts": ["D3's coefficients for Ru switch near these structures, by a step of about 0.12 eV for each such atom, so HSE06-D3(BJ)'s values are less sure."]}}}, "comparison": {"about": "These are calculated steps on ideal slabs, and no forecast of whether or where a film grows, even where the methods agree. A rule that we built on such steps called 22 of 50 published cases of selective deposition rightly (44%), where always saying “no selectivity” gets 25. What follows comes from the same states as the rates above. The precursor's uptake is how often an empty site gains it for at least a second. Where the bound molecule stays that long, every collision is assumed to count, less any that a calculated saddle before that state turns back. Otherwise it's the collisions times the chance of its likeliest reaction that leaves its central atom there. It has a range where a product can fall back or carry that atom off, or where the whole molecule, if it ignored its neighbours, would fill most sites but leaves within a second, as the further step that uses that state up takes a second or no time. Where r²SCAN+rVV10 has a by-product leave within that second, its calculated exit is the further step, and gives no range.", "log10_of_the_precursor's_uptake_on_Ru(0001)_over_that_on_SiOCH": {"r²SCAN+rVV10": ["11.2 to 12.7", 11.0, 9.5], "rev-vdW-DF2": ["11.8 to 13.3", 10.9, 9.7], "optB88-vdW": ["7.4 to 8.9", 7.7, 6.8], "spread": [4.4, 3.3, 2.9]}, "at_250_C": "By r²SCAN+rVV10, on Ru(0001) the precursor binds by 3.2 eV and stays, and is assumed to be taken up at every collision, which is an upper limit, as any barrier on its way in is left out. On Ru(0001) its bound state already has a bond far longer than in the gas, and so is partly reacted. On SiOCH the precursor is taken up by reacting (O–H* + Ru(EtCp)(dmpd) → O–Ru(EtCp)* + Hdmpd), at about 10^-7 s⁻¹. On SiOCH that reaction may have an easier way than the one that is given, so the rate may be too low. Its calculated uptake is at least tenfold faster on Ru(0001) by all 3 methods."}}